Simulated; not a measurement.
{"material": "ZrO2 with Al on 6.25% of the cation sites, Sc on 6.25% of the cation sites and compensating vacancies on 3.12% of the O sites, stress-free", "wanted": "its permittivity, stiffness and piezoelectric constants", "series": ["ZrO2 with 2 X on cation sites, 2 Sc on cation sites and 2 anion vacancies, in a cell of 32 formula units, stress-free: the element X changes", "ZrO2 with 2 Al on cation sites, 2 X on cation sites and 2 anion vacancies, in a cell of 32 formula units, stress-free: the element X changes", "Fluorite oxides with 2 Al on cation sites, 2 Sc on cation sites and 2 anion vacancies, in a cell of 32 formula units, stress-free: the host changes", "ZrO2 with n Al on cation sites, n Sc on cation sites and n anion vacancies, in a cell of 32 formula units, stress-free: the number n changes"], "method": "Plane-wave PAW DFT in our DFT code, at 0 K, in a neutral periodic cell of 32 formula units, Zr28Al2Sc2O62, with a smooth cutoff centred at 570 eV (510 in HSE06). Structures were searched with the learned potential PET-MAD, and relaxed on the forces of r²SCAN+rVV10. The cations are in one fixed quasi-random arrangement. Vacancies and guest anions are on the lowest sites that a search of each stress-free phase found. The search for the tetragonal phase leans against forms in which Hf and Zr lose their eighth bond, so such a form can lie lower. The cell's edges are relaxed and its angles held, but for the monoclinic one. Values in r²SCAN, PBEsol, LDA and HSE06 are each relaxed again in that functional, on its own lattice. Gaps are between the last filled and the first empty level on four k-points that include Γ, after a search for lower electronic states. Optical permittivities and Born charges are by perturbation theory, on k-points that our DFT code refines. The ions' harmonic response, the stiffness and the Berry phases are by finite differences on the k-point (¼, ¼, ¼), and in HSE06 on those four points.", "definitions": "Permittivities are relative and at fixed strain, stiffnesses are at fixed field, and piezoelectric constants are the proper ones. All are those of one domain, with no part from moving walls, hopping defects or a change of phase. Axes 1, 2 and 3 are x, y and z, which lie along or near each cell's a, b and c. In the polar phase a is the long axis, and c points along the polarisation as counted from the fluorite structure. The tetragonal phase has a cell like the fluorite's, and its fourfold axis is that of its largest shift, which is usually a. d33f is along c, with the plane across it clamped. A mean is a third of the trace. The effective polar frequency is that at which one vibration with all the Born charges' strength would give the ions' part of the permittivity. The shifts are means along axis 3, for a field or a strain along it, and linearity is tested only there. Coordinations are Hoppe's effective ones.", "known_errors": ["Mean errors of r²SCAN+rVV10 against measurements at room temperature, with marks that were set beforehand: monoclinic and polar fluorites' static permittivity, 17% on 4 values (mark 25%); bulk yttria-stabilised zirconia's static permittivity, 21% on 4 values (mark 20%) and 44% on 1 change with doping, which misses; doped tetragonal and cubic films' static permittivity, 41% on 6 values (mark 25%), which misses; yttria-stabilised zirconia's optical permittivity, 9% on 1 value (mark 10%).", "For HfO2 and its alloys alone, the sizes were off by these amounts: static permittivity −31 to +145% (8 values).", "For ZrO2 and its alloys alone, the sizes were off by these amounts: static permittivity −11 to +27% (6 values); optical permittivity +9% (1 value).", "Laboratories differ by up to about half on these permittivities. Stiffnesses, piezoelectric constants, strained films and uncompensated vacancies weren't checked against measurements.", "Against denser k-meshes, in one or two doped cells, the semilocal permittivities, stiffnesses and e33 moved by 0.2% at most, and the shears' e by under 2%, but the one k-point splits tetragonal HfO2's two equal principal values by up to 6%.", "In 16 polar cells VASP, along our DFT code's patterns of shifts, differed on average by 2.9% in the ions' part of ε33, 3.7% in e33 and 0.6% in C33.", "In 3 doped hafnias, the standard deviation between two or three quasi-random arrangements was 0 to 2% in the monoclinic phase's mean static permittivity, 1 to 5% in the polar one's, 18 to 39% in the tetragonal one's and 7 to 43% in e33.", "In 5 doped zirconias, the standard deviation between two or three quasi-random arrangements was 0 to 1% in the monoclinic phase's mean static permittivity, 1 to 10% in the polar one's, 2 to 7% in the tetragonal one's and 3 to 32% in e33."], "doubts": ["Some of these results are doubtful; see the notes after them."], "phases": {"polar orthorhombic (Pca2₁)": {"mean_static_permittivity": {"r²SCAN+rVV10": 31.2, "r²SCAN": 32.1, "PBEsol": 31.0, "HSE06": 30.7}, "static_permittivity_11_22_33": {"r²SCAN+rVV10": [20.5, 27.3, 45.6], "r²SCAN": [20.8, 28.8, 46.7], "PBEsol": [21.7, 28.9, 42.3], "HSE06": [20.3, 28.1, 43.6]}, "mean_optical_permittivity": {"r²SCAN+rVV10": 4.86, "r²SCAN": 4.84, "PBEsol": 5.3, "HSE06": 4.5}, "e33_C_per_m2": {"r²SCAN+rVV10": -2.08, "r²SCAN": -1.98, "PBEsol": -1.83, "HSE06": -1.83}, "e31_C_per_m2": {"r²SCAN+rVV10": -0.17, "r²SCAN": -0.73, "PBEsol": -0.18, "HSE06": -1.05}, "e32_C_per_m2": {"r²SCAN+rVV10": -1.65, "r²SCAN": -1.64, "PBEsol": -1.5, "HSE06": -1.51}, "e15_C_per_m2": {"r²SCAN+rVV10": 0.05, "r²SCAN": -0.03, "PBEsol": 0.08, "HSE06": -0.07}, "e24_C_per_m2": {"r²SCAN+rVV10": 0.92, "r²SCAN": 0.88, "PBEsol": 0.93, "HSE06": 0.78}, "d33_pm_per_V": {"r²SCAN+rVV10": -5.4, "r²SCAN": -4.8, "PBEsol": -4.7, "HSE06": -4.1}, "d31_pm_per_V": {"r²SCAN+rVV10": 2.9, "r²SCAN": -0.1, "PBEsol": 2.6, "HSE06": -2.3}, "d32_pm_per_V": {"r²SCAN+rVV10": -3.4, "r²SCAN": -2.6, "PBEsol": -3.3, "HSE06": -1.6}, "d15_pm_per_V": {"r²SCAN+rVV10": 1.1, "r²SCAN": -0.6, "PBEsol": 1.7, "HSE06": -1.4}, "d24_pm_per_V": {"r²SCAN+rVV10": 13.5, "r²SCAN": 13.2, "PBEsol": 14.7, "HSE06": 11.2}, "d33f_pm_per_V": {"r²SCAN+rVV10": -5.69, "r²SCAN": -5.66, "PBEsol": -5.11, "HSE06": -5.11}, "C11_C22_C33_GPa": {"r²SCAN+rVV10": [297, 372, 371], "r²SCAN": [276, 367, 366], "PBEsol": [289, 358, 357], "HSE06": [266, 374, 374]}, "C23_C13_C12_GPa": {"r²SCAN+rVV10": [126, 103, 124], "r²SCAN": [123, 90, 114], "PBEsol": [123, 102, 121], "HSE06": [123, 81, 109]}, "C44_C55_C66_GPa": {"r²SCAN+rVV10": [69, 54, 91], "r²SCAN": [68, 45, 85], "PBEsol": [65, 53, 87], "HSE06": [70, 40, 83]}, "Hill_bulk_and_shear_moduli_GPa": {"r²SCAN+rVV10": [192, 85], "r²SCAN": [182, 80], "PBEsol": [187, 81], "HSE06": [179, 79]}, "gap_eV": {"r²SCAN+rVV10": 4.09, "r²SCAN": 4.14, "PBEsol": 3.64, "HSE06": 5.3}, "lattice_constants_A": {"r²SCAN+rVV10": [5.24, 5.054, 5.081], "r²SCAN": [5.26, 5.065, 5.094], "PBEsol": [5.224, 5.045, 5.07], "HSE06": [5.247, 5.05, 5.08]}, "no_value": {"LDA": "It relaxed to a structure nearer to the tetragonal phase. It ended 0.26 Å rms from the pure tetragonal phase, with 0 atoms over 0.7 Å from its sites, and 14% of the way to the antipolar phase."}, "what_explains_them_in_r²SCAN+rVV10": {"volume_per_cation_site_A3": 33.64, "density_g_per_cm3": 5.692, "by_element": {"Al": {"coordination": 4.8, "bond_A": 1.882, "bader_charge_e": 2.58, "mean_born_charge_e": 3.24, "shift_against_O_pm_per_MV_per_cm": 9.24, "shift_against_O_pm_per_percent_of_strain": -1.7}, "Zr": {"coordination": 6.4, "bond_A": 2.133, "bader_charge_e": 2.68, "mean_born_charge_e": 5.29, "shift_against_O_pm_per_MV_per_cm": 12.96, "shift_against_O_pm_per_percent_of_strain": -1.4}, "Sc": {"coordination": 6.4, "bond_A": 2.137, "bader_charge_e": 2.13, "mean_born_charge_e": 4.03, "shift_against_O_pm_per_MV_per_cm": 10.29, "shift_against_O_pm_per_percent_of_strain": -0.94}, "O": {"coordination": 3.2, "bond_A": 2.114, "bader_charge_e": -1.36, "mean_born_charge_e": -2.62}}, "largest_shear_stress_that_the_held_shape_leaves_GPa": 1.9, "anions'_mean_polar_shift_A": 0.203, "vacancies'_and_guest_anions'_sites": [{"what": "anion vacancy", "bonded_sites": ["Al", "Zr", "Zr", "Zr"], "nearest_dopant_A": 2.1, "nearest_vacancy_A": 6.0}, {"what": "anion vacancy", "bonded_sites": ["Al", "Zr", "Zr"], "nearest_dopant_A": 2.0, "nearest_vacancy_A": 6.0}], "effective_polar_frequency_per_cm": 261, "ions'_part_of_the_permittivity_33": {"linear": 40.8, "between fields of ±1 MV/cm": 255.3}, "with_the_ions_clamped": {"e33_C_per_m2": 0.51, "C33_GPa": 429}, "ions'_part_of_e33_C_per_m2": {"linear": -2.59, "between strains of ±0.5%": -2.6}}}, "tetragonal (P4₂/nmc)": {"mean_static_permittivity": {"r²SCAN+rVV10": 31.1, "r²SCAN": 36.1, "PBEsol": 34.0, "LDA": 29.4, "HSE06": 33.6}, "static_permittivity's_principal_values": {"r²SCAN+rVV10": [23.8, 32.5, 36.9], "r²SCAN": [24.4, 34.6, 49.2], "PBEsol": [25.3, 35.1, 41.6], "LDA": [23.9, 31.4, 32.9], "HSE06": [24.2, 33.5, 42.9]}, "mean_optical_permittivity": {"r²SCAN+rVV10": 4.91, "r²SCAN": 4.89, "PBEsol": 5.35, "LDA": 5.34, "HSE06": 4.55}, "Hill_bulk_and_shear_moduli_GPa": {"r²SCAN+rVV10": [204, 78]}, "gap_eV": {"r²SCAN+rVV10": 4.3, "r²SCAN": 4.34, "PBEsol": 3.8, "LDA": 3.79, "HSE06": 5.55}, "lattice_constants_A": {"r²SCAN+rVV10": [5.155, 5.083, 5.076], "r²SCAN": [5.174, 5.093, 5.087], "PBEsol": [5.139, 5.072, 5.065], "LDA": [5.089, 5.034, 5.027], "HSE06": [5.165, 5.078, 5.07]}, "share_of_Hf_and_Zr_with_eight_bonds_of_those_that_vacancies_allow": {"r²SCAN+rVV10": 0.62, "r²SCAN": 0.62, "PBEsol": 0.62, "LDA": 0.62, "HSE06": 0.62}, "what_explains_them_in_r²SCAN+rVV10": {"volume_per_cation_site_A3": 33.25, "density_g_per_cm3": 5.759, "by_element": {"Al": {"coordination": 4.0, "bond_A": 1.801, "bader_charge_e": 2.58, "mean_born_charge_e": 3.16, "shift_against_O_pm_per_MV_per_cm": 0.8}, "Zr": {"coordination": 6.6, "bond_A": 2.146, "bader_charge_e": 2.69, "mean_born_charge_e": 5.34, "shift_against_O_pm_per_MV_per_cm": 1.27}, "Sc": {"coordination": 6.0, "bond_A": 2.142, "bader_charge_e": 2.12, "mean_born_charge_e": 3.92, "shift_against_O_pm_per_MV_per_cm": 1.31}, "O": {"coordination": 3.2, "bond_A": 2.115, "bader_charge_e": -1.37, "mean_born_charge_e": -2.64}}, "largest_shear_stress_that_the_held_shape_leaves_GPa": 0.7, "anions'_mean_tetragonal_shift_along_a_b_c_A": [0.24, 0.07, 0.08], "vacancies'_and_guest_anions'_sites": [{"what": "anion vacancy", "bonded_sites": ["Al", "Sc", "Zr", "Zr"], "nearest_dopant_A": 2.1, "nearest_vacancy_A": 3.3}, {"what": "anion vacancy", "bonded_sites": ["Al", "Zr", "Zr", "Zr"], "nearest_dopant_A": 2.1, "nearest_vacancy_A": 3.3}], "effective_polar_frequency_per_cm": 263, "ions'_part_of_the_permittivity_33": {"linear": 31.0, "between fields of ±1 MV/cm": 31.3}}}, "monoclinic (P2₁/c)": {"mean_static_permittivity": {"r²SCAN+rVV10": 19.9, "r²SCAN": 20.7, "PBEsol": 20.7, "LDA": 19.2, "HSE06": 22.9}, "static_permittivity's_principal_values": {"r²SCAN+rVV10": [16.7, 20.3, 22.5], "r²SCAN": [17.3, 20.8, 23.9], "PBEsol": [17.4, 21.2, 23.4], "LDA": [16.3, 19.8, 21.6], "HSE06": [17.1, 20.1, 31.4]}, "mean_optical_permittivity": {"r²SCAN+rVV10": 4.72, "r²SCAN": 4.69, "PBEsol": 5.12, "LDA": 5.11, "HSE06": 4.36}, "Hill_bulk_and_shear_moduli_GPa": {"r²SCAN+rVV10": [177, 86]}, "gap_eV": {"r²SCAN+rVV10": 3.97, "r²SCAN": 4.0, "PBEsol": 3.53, "LDA": 3.49, "HSE06": 5.16}, "lattice_constants_A": {"r²SCAN+rVV10": [5.273, 5.137, 5.177], "r²SCAN": [5.3, 5.157, 5.179], "PBEsol": [5.27, 5.133, 5.166], "LDA": [5.217, 5.09, 5.133], "HSE06": [5.292, 5.151, 5.158]}, "what_explains_them_in_r²SCAN+rVV10": {"angles_deg": [90.0, 90.0, 99.2], "volume_per_cation_site_A3": 34.61, "density_g_per_cm3": 5.532, "by_element": {"Al": {"coordination": 5.3, "bond_A": 1.918, "bader_charge_e": 2.59, "mean_born_charge_e": 3.26, "shift_against_O_pm_per_MV_per_cm": 0.56}, "Zr": {"coordination": 6.5, "bond_A": 2.13, "bader_charge_e": 2.67, "mean_born_charge_e": 5.22, "shift_against_O_pm_per_MV_per_cm": 0.61}, "Sc": {"coordination": 6.7, "bond_A": 2.156, "bader_charge_e": 2.13, "mean_born_charge_e": 3.98, "shift_against_O_pm_per_MV_per_cm": 0.59}, "O": {"coordination": 3.3, "bond_A": 2.115, "bader_charge_e": -1.36, "mean_born_charge_e": -2.59}}, "largest_shear_stress_that_the_held_shape_leaves_GPa": 1.0, "vacancies'_and_guest_anions'_sites": [{"what": "anion vacancy", "bonded_sites": ["Al", "Zr", "Zr"], "nearest_dopant_A": 2.1, "nearest_vacancy_A": 2.8}, {"what": "anion vacancy", "bonded_sites": ["Al", "Zr", "Zr"], "nearest_dopant_A": 2.0, "nearest_vacancy_A": 2.8}], "effective_polar_frequency_per_cm": 339, "ions'_part_of_the_permittivity_33": {"linear": 15.9, "between fields of ±1 MV/cm": 15.9}}}}, "changes": {"from": "ZrO2, stress-free", "the polar phase's mean static permittivity": {"r²SCAN+rVV10": 6.2, "r²SCAN": 6.3, "PBEsol": 4.6, "HSE06": 5.9, "methods_agree_on_the_sign": "yes"}, "the polar phase's e33, in C/m²": {"r²SCAN+rVV10": -0.42, "r²SCAN": -0.5, "PBEsol": -0.27, "HSE06": -0.42, "methods_agree_on_the_sign": "yes"}, "the polar phase's d33 with its plane clamped, in pm/V": {"r²SCAN+rVV10": -1.26, "r²SCAN": -1.76, "PBEsol": -0.82, "HSE06": -1.55, "methods_agree_on_the_sign": "yes"}, "the tetragonal phase's mean static permittivity": {"r²SCAN+rVV10": -17.6, "r²SCAN": -20.7, "PBEsol": -17.5, "LDA": -10.8, "HSE06": -18.7, "methods_agree_on_the_sign": "yes"}, "the monoclinic phase's mean static permittivity": {"r²SCAN+rVV10": 0.1, "r²SCAN": 0.6, "PBEsol": 0.1, "LDA": -0.3, "HSE06": 3.7, "methods_agree_on_the_sign": "no"}}, "r²SCAN+rVV10_structure_of_the_polar_phase": {"cell_A": [[10.481, 0.0, 0.0], [0.0, 10.108, 0.0], [0.0, 0.0, 10.162]], "fractional_positions": {"Al": "0.9788 0.0234 0.9637; 0.4494 0.4733 0.4702", "Zr": "0.9882 0.9998 0.5005; 0.0169 0.7673 0.7643; 0.0305 0.7508 0.2615; 0.9816 0.4903 0.0039; 0.9883 0.4926 0.5018; 0.0177 0.2668 0.7520; 0.0130 0.2491 0.2430; 0.7589 0.9932 0.7454; 0.7510 0.0124 0.2428; 0.7362 0.7355 0.9779; 0.7608 0.7592 0.4831; 0.7563 0.4884 0.2621; 0.7360 0.2556 0.0065; 0.7321 0.2631 0.5101; 0.4960 0.9938 0.0031; 0.4895 0.9892 0.4991; 0.5039 0.7567 0.7583; 0.5186 0.7502 0.2498; 0.4823 0.4841 0.0076; 0.5146 0.2622 0.7516; 0.2662 0.9966 0.7585; 0.2719 0.9895 0.2547; 0.2350 0.7628 0.0071; 0.2398 0.7588 0.5135; 0.2699 0.4955 0.7475; 0.2581 0.4887 0.2446; 0.2370 0.2510 0.9998; 0.2372 0.2515 0.4993", "Sc": "0.7711 0.4883 0.7491; 0.5136 0.2602 0.2611", "O": "0.8666 0.8731 0.8934; 0.8945 0.8569 0.6212; 0.8696 0.8601 0.3423; 0.9167 0.6132 0.8496; 0.8146 0.5952 0.5780; 0.9220 0.6023 0.3421; 0.8233 0.6029 0.0968; 0.8684 0.3554 0.8799; 0.8941 0.3609 0.6253; 0.8565 0.3597 0.3790; 0.8810 0.3572 0.1289; 0.9304 0.0957 0.8098; 0.8164 0.0868 0.5727; 0.9238 0.0969 0.3287; 0.8403 0.0780 0.0709; 0.6111 0.8870 0.8681; 0.6367 0.8495 0.6161; 0.6180 0.8959 0.3677; 0.6625 0.8725 0.1186; 0.6674 0.6474 0.8143; 0.6710 0.6505 0.3419; 0.5708 0.6485 0.0744; 0.6105 0.3788 0.8934; 0.6479 0.3751 0.6491; 0.5969 0.3972 0.4023; 0.6337 0.3867 0.1386; 0.6798 0.1446 0.8432; 0.5790 0.1330 0.6000; 0.6741 0.1624 0.3412; 0.5935 0.1337 0.1049; 0.3647 0.8567 0.8789; 0.3874 0.8614 0.6296; 0.3683 0.8481 0.3775; 0.3976 0.8600 0.1264; 0.4270 0.5920 0.8342; 0.3622 0.6021 0.5751; 0.4296 0.5849 0.3218; 0.3171 0.5956 0.0795; 0.3608 0.3586 0.8697; 0.3951 0.3600 0.6137; 0.3510 0.3605 0.3721; 0.3821 0.3512 0.1241; 0.4306 0.0968 0.8393; 0.3211 0.0929 0.5824; 0.4258 0.0956 0.3396; 0.3252 0.0900 0.0789; 0.1081 0.9092 0.8927; 0.1394 0.8935 0.6373; 0.1207 0.8884 0.3896; 0.1415 0.8803 0.1429; 0.1820 0.6670 0.8283; 0.0804 0.6504 0.5921; 0.1772 0.6467 0.3447; 0.0714 0.6521 0.0875; 0.1149 0.4067 0.8703; 0.1455 0.3927 0.6194; 0.1039 0.3872 0.3684; 0.1328 0.3855 0.1194; 0.1838 0.1661 0.8178; 0.0686 0.1599 0.5733; 0.1762 0.1508 0.3224; 0.0693 0.1498 0.0568"}}, "notes_on_the_results": {"doubts": ["In r²SCAN and HSE06 the polar cell lies 27 to 28% of the way from the pure phase to the tetragonal phase, so its piezoelectric constants can be far from an undistorted one's.", "Of two searches for the stress-free polar phase, before any neutral vacancy was added, the less distorted cell was kept, which lay 23% of the way to another phase or variant. The other, at 30%, was 5 meV per formula unit lower in r²SCAN+rVV10.", "The polar phase's ions don't respond linearly to fields of ±1 MV/cm in r²SCAN+rVV10, so its linear values may hold only for much smaller ones.", "In every method the tetragonal cell has distorted with the cell's own period, and only 62% of the Hf and Zr that could have eight bonds keep them. That can halve its permittivity."]}, "run_times": ["one phase's search with PET-MAD, and its r²SCAN+rVV10 relaxations in our DFT code, 6 runs (94 atoms): 1,974 to 7,229 s each on 8 vCPUs (Intel Xeon).", "r²SCAN+rVV10 relaxations and responses to fields and strains, for 3 phases, in our DFT code (94 atoms): 5,512 s on 16 vCPUs (AMD EPYC 9755).", "the phases relaxed again in r²SCAN, in our DFT code, with steps from PET-MAD (94 atoms): 508 s on 8 vCPUs (Intel Xeon).", "r²SCAN relaxations and responses to fields and strains, for 3 phases, in our DFT code (94 atoms): 4,000 s on 8 vCPUs (AMD EPYC 9755).", "the phases relaxed again in PBEsol, in our DFT code, with steps from PET-MAD (94 atoms): 372 s on 8 vCPUs (Intel Xeon).", "PBEsol relaxations and responses to fields and strains, for 3 phases, in our DFT code (94 atoms): 2,313 s on 8 vCPUs (Intel Xeon).", "the phases relaxed again in LDA, in our DFT code, with steps from PET-MAD (94 atoms): 764 s on 8 vCPUs (Intel Xeon).", "LDA relaxations and responses to fields and strains, for 2 phases, in our DFT code (94 atoms): 1,134 s on 8 vCPUs (AMD EPYC 9755).", "HSE06 relaxations and responses to fields and strains, for 3 phases, in our DFT code (94 atoms): 30,714 s on 16 vCPUs (Intel Xeon)."]}